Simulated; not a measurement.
{"formula": "Cu2Cd0.917Zn0.083GeSe4", "space_group": "I-42m", "property": "random alloy", "of": {"alloy": "Cu2Cd1-xZnxGeSe4", "x": 0.083}, "method": {"name": "r²SCAN on a special quasirandom cell of 96 atoms, at 0 K and without the entropy of mixing; the gap is HSE06's without spin–orbit coupling, self-consistent on one k-point, plus what a dense mesh adds in the end members, and with degenerate band edges averaged", "program": "The DFT code, and icet 4.0 for the arrangement", "known_error": "In our tests on 80 compounds of Cu or Ag, HSE06 missed the measured gap by 0.35 eV on average, and was usually too narrow."}, "notes": ["The gap with spin–orbit coupling is HSE06's, less the 0.05 eV that the coupling takes from the end members' gaps in r²SCAN, in proportion.", "In our tests two codes' mixing energies differed by up to 1.3 meV per atom, which here would be 0.14 eV in the interaction parameter.", "The cell holds a single Zn atom, so it shows an isolated impurity and no clusters.", "The distances are means over each shared site's 4 nearest atoms.", "The formation energy is relative to fcc Cu, hcp Cd, hcp Zn, diamond Ge and trigonal Se."], "values": {"band_gap_eV": 0.85, "band_gap_with_spin_orbit_eV": 0.8, "gap_type": "direct", "valence_top_at": "Γ", "conduction_bottom_at": "Γ", "bowing_at_this_x_eV": -0.02, "end_members_gaps_in_this_structure_eV": {"Cu2CdGeSe4": 0.85, "Cu2ZnGeSe4": 0.81}, "mixing_energy_meV_per_atom": 0.5, "interaction_parameter_eV_per_shared_site": 0.055, "formation_energy_eV_per_atom": -0.419, "density_g_per_cm3": 5.64, "volume_Å3_per_atom": 22.98, "volume_above_vegards_law_percent": 0.0, "mean_nearest_neighbour_distances_Å": {"Cd–Se": 2.66, "Zn–Se": 2.5}}, "structure": {"cell": {"a": 5.756, "c": 11.098}, "sites": [["Cu", "4d", 0, 0.5, 0.25], [{"Cd": 0.917, "Zn": 0.083}, "2a", 0, 0, 0], ["Ge", "2b", 0, 0, 0.5], ["Se", "8i", 0.2318, 0.2318, 0.3652]], "relaxed_in": "r²SCAN", "starting_structure": "one between the relaxed Cu2CdGeSe4 and Cu2ZnGeSe4, both begun in the structure of Cu2CdGeSe4, which is a calculated one from the Materials Project"}, "ground_state": {"method": "r²SCAN", "program": "dft", "energy_above_hull_meV_per_atom": 4}, "notes_on_the_results": {"notes": ["Among measured and predicted phases the hull is of Cu5Ge2Se7 (C2), CdSe (P6_3mc), GeSe2 (P2_1/c), ZnSe (F-43m) and Ge, and lies 3 meV per atom below the end members in this structure, from which the mixing energy is taken.", "The structure is the supercell's average, in Cu2CdGeSe4's symmetry, and the atoms lie up to 0.15 Å from its sites. A learned potential took the relaxation's first steps, and DFT finished it."]}, "run_times": {"this_property": ["r²SCAN single point, 5 runs (8 atoms): from 6 s (75 k-points, light settings) to 15 s (200 k-points) on 4 vCPUs (AMD EPYC), summing to 49 s.", "r²SCAN relaxation (8 atoms, 5×5×5 k-mesh, 4 steps): 17 s on 4 vCPUs (AMD EPYC).", "r²SCAN single point with band energies, 3 runs (8 atoms, 147 k-points): from 8 s (bands at 3 k-points) to 15 s (bands at 70 k-points) on 4 vCPUs (AMD EPYC), summing to 31 s.", "The learned potential PET-MAD, first guess at the structure, which DFT may not use (8 atoms): 16 s on 4 vCPUs (Intel Xeon).", "r²SCAN single point, 7 runs (8 atoms): from 16 s (200 k-points, light settings) to 39 s (600 k-points) on 4 vCPUs (Intel Xeon), summing to 2.6 min.", "r²SCAN relaxation (8 atoms, 245 k-points, 4 steps): 36 s on 4 vCPUs (Intel Xeon).", "r²SCAN relaxation (96 atoms, 2×2×2 k-mesh, 4 steps): 1.8 min on 16 vCPUs (AMD EPYC).", "r²SCAN single point with band energies, 5 runs (8 atoms): from 9 s (12 k-points, bands at 2 k-points) to 49 s (245 k-points, bands at 114 k-points) on 4 vCPUs (Intel Xeon), summing to 1.9 min.", "r²SCAN single point with band energies (96 atoms, 1 k-point, bands at 1 k-point): 34 s on 16 vCPUs (Intel Xeon).", "The learned potential PET-MAD, relaxations of the shaken end members, with the choice of their supercell (96 atoms): 41 s on 4 vCPUs (Intel Xeon).", "HSE06 single point with band energies, 4 runs (8 atoms, bands at 2 k-points): from 25 s (12 k-points) to 33 s (75 k-points) on 16 vCPUs (Intel Xeon), summing to 1.9 min.", "icet and the learned potential PET-MAD, search for a special quasirandom structure, and its relaxation to start DFT from (96 atoms): 41 s on 4 vCPUs (Intel Xeon).", "r²SCAN+SOC single point with band energies, 2 runs (8 atoms, 12 k-points, bands at 2 k-points): 27 to 28 s each on 4 vCPUs (Intel Xeon).", "HSE06 single point with unfolded bands (96 atoms, 1 k-point, bands at 1 k-point): 55 min on 32 vCPUs (Intel Xeon).", "Together these used 31 vCPU-hours.", "Its runs, timed or not, include those on its pure end members."]}}